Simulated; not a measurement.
{"formula": "Cs2Rb3TlBr6", "space_group": "C2/m", "property": "orbital make-up of the electronic states", "method": {"name": "r²SCAN+rVV10, with Löwdin's projections of the states", "program": "our DFT code", "known_error": "In our tests on 61 crystals, our DFT code and VASP agreed within 0.05 eV on a centre and 1 point on a share nine times in ten, but another choice of orbitals often changes a share by 10 to 60% of itself, and typically moves a centre by 0.1 eV, or by 0.3 for an early metal's d and 0.7 for a metal's p."}, "notes": ["Our DFT code projects the states on free atoms' orbitals, made orthogonal by Löwdin's method, and our own script averages over energy, so counts and shares are approximate.", "A shell's centre is the mean energy of the middle 80% of its filled states, over all its element's atoms, and its marks are the means around their 10% and 90% points. Its count includes its share of the bonds, so a formally empty shell has one too.", "Energies are from the valence-band top, and states are counted down to −17 eV. A shell may have gaps between its marks, so its centre is a mean and needn't be a level. Weight in a distant band can pull a mark far out, and the centre too.", "The shares of the highest filled and the lowest empty state are means over any states that are degenerate with them. Those within 0.3 eV can differ, since a flatter band nearby can outweigh that state.", "The rest of the states lies in shells that aren't named, such as most elements' outer s, or in no orbital, as between the atoms. Most metals' empty p shells aren't projected on, so their neighbours' counts and shares take in part of that weight.", "The empty d shell of Cs isn't projected on, so the other atoms' shares take in part of that weight.", "These states are calculated without spin–orbit coupling, which would split Br 4p, Cs 5p, Rb 4p and Tl 6p.", "The remaining notes are on the crystal's structure and ground state.", "Without spin–orbit coupling, the gap in r²SCAN+rVV10 of a halide of Tl or Pb is typically about 10% too narrow.", "With spin–orbit coupling a gap in r²SCAN+rVV10 is usually too narrow, so it needn't be nearer the real one than the gap without."], "values": {"filled_shells": {"Cs 5p": {"electrons_per_atom": 6.0, "centre_eV": -6.72, "lower_mark_eV": -6.8, "upper_mark_eV": -6.6}, "Rb 4p": {"electrons_per_atom": 6.0, "centre_eV": -9.22, "lower_mark_eV": -9.4, "upper_mark_eV": -9.1}, "Tl 6s": {"electrons_per_atom": 2.0, "centre_eV": -3.24, "lower_mark_eV": -3.8, "upper_mark_eV": -0.1}, "Tl 6p": {"electrons_per_atom": 0.8, "centre_eV": null, "lower_mark_eV": null, "upper_mark_eV": -1.0}, "Br 4p": {"electrons_per_atom": 5.7, "centre_eV": -0.89, "lower_mark_eV": -1.3, "upper_mark_eV": -0.6}}, "shares_within_0.3_eV_of_the_valence_band_top_percent": {"Br 4p": 77, "Tl 6s": 21, "the rest": 2}, "shares_within_0.3_eV_of_the_conduction_band_bottom_percent": {"Tl 6p": 64, "Br 4p": 5, "the rest": 30}, "shares_of_the_highest_filled_state_percent": {"Br 4p": 78, "Tl 6s": 20, "the rest": 2}, "shares_of_the_lowest_empty_state_percent": {"Tl 6p": 59, "Br 4p": 4, "the rest": 37}}, "structure": {"cell": {"a": 21.387, "b": 4.888, "c": 9.837, "beta": 103.69}, "sites": [["Cs", "4i", 0.3352, 0, 0.1695], ["Rb", "2a", 0, 0, 0], ["Rb", "4i", 0.3322, 0, 0.6638], ["Tl", "2c", 0, 0, 0.5], ["Br", "4i", 0.1632, 0, 0.0936], ["Br", "4i", 0.1634, 0, 0.5704], ["Br", "4i", 0.4953, 0, 0.7405]], "relaxed_in": "r²SCAN+rVV10", "starting_structure": "a calculated one from the Alexandria database"}, "ground_state": {"method": "r²SCAN+rVV10", "program": "our DFT code", "energy_above_hull_meV_per_atom": 30, "magnetic_order": "none"}, "notes_on_the_results": {"notes": ["Part of Tl 6p lies far down, among the s bands, which pull its lower mark down to −13.1 eV, and can pull its centre too, which comes out at −2.76 eV, so neither is given as a value.", "The highest energy at which Cs 5p holds most of the states is −6.62 eV, and the next band begins 2.75 eV above that. The highest energy at which Rb 4p holds most of the states is −9.12 eV, and the next band begins 2.25 eV above that."]}, "run_times": {"this_property": ["Our DFT code, r²SCAN+rVV10 single point with density of states (12 atoms, 108 k-points, 864-point k-mesh for the density of states): 90 s on 16 vCPUs (Intel Xeon)."]}}